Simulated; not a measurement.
{"material": "amorphous SiO₂/largely crystalline HfO₂ with an oxide layer of 50% Rb and 50% Ta", "family": "dipole layers between amorphous silica and largely crystalline hafnia", "design": {"dopant": "Rb", "codopant": "Ta", "share": 50}, "added_cations_1e14_per_cm2": {"Rb": 3.63, "Ta": 3.63}, "method": "Learned potentials made this structure. NEP89 quenched the two films, and PET-MAD relaxed them, and then, with every mass set to 25 u, melted the middle of the stack at 5000 K, held it at 3200 K for 4.5 ps, cooled it to 1400 K in 9 ps and then to 100 K, and relaxed it. r²SCAN at 500 eV (PAW, Γ point, dipole correction) then relaxed it for up to 12 steps, towards 0.12 eV/Å. Atoms tagged 0 stayed where the potentials put them, and those tagged 2 moved as one body. The undoped stacks' and crystalline oxides' values were calculated beforehand in the DFT code, with the same PAW files. A threshold shift is the vacuum step of a blank, which is the same stack with a layer of HfO₂, less this stack's.", "check_against_measurements": "This method missed its check: for six elements, differences between mean shifts were 0.32 V off, where 0.25 was allowed and predicting no change gives 0.44. That supports a large change's direction, and not its size. The other quantities are unchecked. No measured shift was compared for Rb.", "limits": "There is no silicon channel, gate metal or fixed charge, and the layer was put at the interface by hand. The potentials have no explicit long-range electrostatics. PET-MAD's energies favour large dipoles more than r²SCAN's do, so it probably exaggerates differences between layers. The slab's free faces can set its gap. The melt's height is fixed by an assumed volume for each oxide, which the added thickness mostly repeats.", "note": "This is one small glass. Its step scatters from glass to glass by 0.6 to 1.2 V, depending on the layer, so only the mean of many is a prediction. A state's shares are as the DFT code divides it among the atoms, and another division would give other shares.", "zero_of_the_shifts": "The blank only adds HfO₂ to HfO₂, which should shift nothing, yet its vacuum step lies 0.26 ± 0.05 V from that of the stack with no layer, for an unknown cause. So the zero of these shifts is unsure by about that much, and those from the blank were mostly more negative than the measured ones.", "threshold_shift_of_all_cells_V": {"mean": -1.18, "standard_error": 0.084, "cells": 128, "mean_from_the_stack_with_no_layer": -0.916}, "r2SCAN": {"vacuum_step_hafnia_less_silica_eV": -0.78, "slab_gap_eV": 3.976, "highest_filled_state_shares": {"O": 0.95, "Si": 0.0, "Hf": 0.05, "Rb": 0.0, "Ta": 0.0}, "lowest_empty_state_shares": {"O": 0.35, "Si": 0.0, "Hf": 0.08, "Rb": 0.03, "Ta": 0.55}, "threshold_shift_V": -1.078, "largest_force_left_eV_per_angstrom": 0.116, "dopants": {"Rb": {"effective_coordination_number": 5.08, "oxygen_bond_angstrom": 2.927, "share_of_its_oxygens_on_Si": 0.35, "share_of_its_oxygens_on_Hf": 0.55}, "Ta": {"effective_coordination_number": 4.76, "oxygen_bond_angstrom": 1.92, "share_of_its_oxygens_on_Si": 0.16, "share_of_its_oxygens_on_Hf": 0.74}}, "Si_O_Si_bridges": 47, "oxygens_on_one_Si": 3, "O_O_bonds": 0}, "structure_from_the_learned_potentials": {"cell_angstrom": [10.5, 10.5, 30.0], "elements": "O O Si O Si O O O O O Si Si O O O O O O O Si O O Si O O O O O Si O O O O Si O Si O Si O O Si O O O Si O O O Si O Si Si Si Si Si O O O O O O O O O Si Si Si Si O Si O Si Hf O O O Hf Hf O O O O O O Hf Hf O O O O O O O O O O O O O O O Hf Hf O O Hf Hf O O Hf Hf O O O Hf O O Hf Hf Hf O Hf O O O O O Hf O O Hf Hf O Hf O O O O Hf Hf O O Hf Hf O Rb O O Rb O Ta Ta Rb O O Ta Rb O O O Ta O O O", "tags": "00010011011110000011101100110101000001010110010010111111110011111000000011221221212122212111122122222211211112222122112211212112221121111212111211111111111111111111", "positions_angstrom": [[3.497, 2.172, 6.414], [4.709, 10.22, 8.741], [0.591, 2.062, 8.776], [7.489, 2.572, 9.518], [2.102, 1.363, 6.424], [1.678, 7.81, 5.316], [0.629, 2.154, 10.383], [3.245, 3.404, 10.937], [9.574, 1.588, 8.432], [8.718, 0.367, 10.538], [7.01, 4.054, 9.868], [9.544, 5.203, 11.476], [5.792, 4.065, 10.896], [1.025, 2.388, 5.759], [9.637, 4.157, 6.507], [4.038, 8.484, 5.968], [7.383, 0.137, 8.383], [5.687, 0.768, 6.574], [4.901, 8.238, 10.806], [4.318, 4.545, 11.281], [10.395, 5.98, 10.325], [10.448, 8.305, 9.049], [4.67, 0.979, 9.778], [8.218, 4.706, 10.722], [1.365, 6.654, 7.697], [8.922, 6.267, 8.128], [8.344, 7.628, 10.382], [2.353, 7.897, 9.983], [2.509, 8.99, 6.074], [9.12, 9.158, 12.473], [2.26, 10.498, 5.549], [3.22, 0.929, 10.562], [4.19, 7.248, 8.345], [8.236, 1.189, 9.251], [9.948, 6.637, 5.781], [6.011, 10.142, 7.715], [7.526, 5.428, 6.087], [3.893, 7.348, 9.921], [5.747, 3.474, 6.489], [5.14, 9.765, 12.978], [4.978, 2.168, 7.028], [9.172, 6.416, 12.55], [10.3, 3.934, 12.183], [4.911, 2.234, 8.672], [9.001, 5.64, 6.636], [6.86, 7.807, 12.544], [5.216, 6.1, 6.449], [1.629, 1.094, 7.973], [0.348, 2.399, 11.945], [0.963, 3.523, 8.136], [5.301, 8.269, 12.399], [9.505, 7.036, 9.409], [5.718, 0.794, 12.803], [3.166, 2.021, 11.774], [8.361, 7.766, 12.005], [3.876, 5.858, 10.506], [4.283, 4.645, 12.874], [1.786, 2.107, 12.657], [6.573, 4.87, 8.542], [2.074, 9.091, 7.627], [7.383, 0.695, 12.799], [5.738, 0.942, 10.997], [9.904, 1.274, 12.632], [2.608, 8.938, 16.058], [8.738, 0.24, 12.127], [6.244, 4.941, 6.935], [4.938, 7.596, 6.977], [1.471, 7.997, 8.622], [6.199, 8.6, 7.249], [1.042, 6.544, 6.098], [1.518, 5.007, 5.814], [0.704, 3.779, 6.534], [9.781, 8.964, 20.54], [4.514, 2.586, 20.625], [6.289, 6.484, 22.869], [9.789, 3.961, 22.679], [6.295, 3.666, 20.487], [8.039, 5.369, 23.161], [8.034, 9.248, 24.615], [8.074, 10.379, 20.939], [6.289, 3.96, 22.677], [6.286, 7.474, 19.127], [2.788, 6.483, 22.87], [1.075, 7.861, 20.738], [4.538, 5.37, 23.161], [1.037, 0.121, 23.147], [8.042, 6.809, 24.681], [8.076, 2.557, 20.673], [9.788, 1.24, 22.861], [4.514, 6.548, 17.245], [2.728, 6.305, 15.105], [1.018, 2.511, 20.946], [4.561, 5.08, 21.026], [4.536, 9.249, 24.618], [4.538, 6.808, 24.684], [1.008, 5.064, 21.011], [6.286, 9.212, 22.665], [4.536, 3.995, 24.63], [9.788, 6.486, 22.859], [4.536, 1.553, 24.675], [9.789, 9.215, 22.663], [6.289, 7.958, 24.251], [4.502, 6.394, 19.389], [4.483, 10.375, 20.967], [2.788, 9.21, 22.664], [8.111, 6.426, 19.254], [9.775, 3.72, 20.535], [2.633, 10.441, 19.064], [6.367, 2.281, 18.912], [1.037, 5.369, 23.16], [9.789, 7.957, 24.246], [1.039, 3.995, 24.632], [1.038, 1.552, 24.677], [2.757, 5.174, 19.14], [2.788, 7.958, 24.252], [2.787, 1.236, 22.859], [1.062, 10.402, 21.048], [4.543, 1.102, 19.222], [9.788, 2.702, 24.259], [6.288, 2.702, 24.257], [9.972, 10.388, 19.084], [8.062, 1.058, 19.216], [8.037, 3.995, 24.633], [9.748, 7.598, 19.014], [2.786, 3.959, 22.676], [6.254, 10.279, 19.093], [4.568, 4.234, 15.675], [4.536, 0.12, 23.145], [1.033, 6.808, 24.681], [6.288, 1.236, 22.863], [6.171, 5.17, 16.797], [2.772, 3.752, 20.542], [8.038, 1.553, 24.679], [2.787, 9.02, 20.526], [2.825, 7.703, 18.835], [4.463, 7.851, 20.814], [8.057, 7.869, 20.824], [1.037, 9.248, 24.617], [0.96, 6.376, 19.302], [8.038, 0.123, 23.146], [7.747, 0.774, 17.064], [6.064, 6.26, 15.04], [6.289, 8.929, 20.57], [2.788, 2.702, 24.255], [7.113, 3.465, 16.283], [6.577, 8.697, 16.403], [4.33, 7.316, 13.212], [9.985, 2.3, 18.955], [2.856, 1.302, 15.331], [4.764, 1.251, 17.166], [2.713, 7.314, 16.796], [1.033, 1.186, 19.544], [1.696, 8.301, 13.283], [5.931, 1.172, 14.584], [6.01, 4.921, 18.888], [4.392, 5.643, 14.459], [9.843, 4.718, 16.09], [7.811, 6.172, 17.268], [7.97, 5.082, 20.905], [2.538, 2.346, 18.974], [6.364, 1.743, 16.309], [9.824, 5.066, 19.049], [1.06, 6.563, 17.249], [4.325, 1.762, 12.865]]}, "structure_after_r2SCAN": {"cell_angstrom": [10.5, 10.5, 30.0], "elements": "O O Si O Si O O O O O Si Si O O O O O O O Si O O Si O O O O O Si O O O O Si O Si O Si O O Si O O O Si O O O Si O Si Si Si Si Si O O O O O O O O O Si Si Si Si O Si O Si Hf O O O Hf Hf O O O O O O Hf Hf O O O O O O O O O O O O O O O Hf Hf O O Hf Hf O O Hf Hf O O O Hf O O Hf Hf Hf O Hf O O O O O Hf O O Hf Hf O Hf O O O O Hf Hf O O Hf Hf O Rb O O Rb O Ta Ta Rb O O Ta Rb O O O Ta O O O", "tags": "00010011011110000011101100110101000001010110010010111111110011111000000011221221212122212111122122222211211112222122112211212112221121111212111211111111111111111111", "positions_angstrom": [[3.497, 2.172, 6.414], [4.709, 10.22, 8.741], [0.591, 2.062, 8.776], [7.486, 2.573, 9.521], [2.102, 1.363, 6.424], [1.678, 7.81, 5.316], [0.574, 2.166, 10.38], [3.144, 3.481, 10.928], [9.574, 1.588, 8.432], [8.667, 0.378, 10.558], [6.953, 4.035, 9.878], [9.452, 5.228, 11.485], [5.721, 4.0, 10.893], [1.025, 2.388, 5.759], [9.637, 4.157, 6.507], [4.038, 8.484, 5.968], [7.383, 0.137, 8.383], [5.687, 0.768, 6.574], [4.855, 8.363, 10.769], [4.274, 4.567, 11.288], [10.331, 6.0, 10.351], [10.448, 8.305, 9.049], [4.639, 0.989, 9.774], [8.131, 4.734, 10.732], [1.365, 6.654, 7.697], [8.922, 6.267, 8.128], [8.295, 7.664, 10.359], [2.34, 7.886, 9.982], [2.509, 8.99, 6.074], [8.996, 9.177, 12.481], [2.26, 10.498, 5.549], [3.16, 0.991, 10.503], [4.19, 7.248, 8.345], [8.236, 1.189, 9.251], [9.948, 6.637, 5.781], [6.011, 10.142, 7.715], [7.526, 5.428, 6.087], [3.896, 7.389, 9.92], [5.747, 3.474, 6.489], [5.095, 9.832, 13.03], [4.978, 2.168, 7.028], [9.047, 6.441, 12.544], [10.213, 3.953, 12.172], [4.911, 2.234, 8.672], [9.001, 5.64, 6.636], [6.734, 7.814, 12.499], [5.216, 6.1, 6.449], [1.629, 1.094, 7.973], [0.258, 2.418, 11.936], [0.963, 3.523, 8.136], [5.193, 8.359, 12.378], [9.474, 7.058, 9.414], [5.625, 0.885, 12.818], [3.068, 2.075, 11.726], [8.245, 7.79, 11.987], [3.957, 5.905, 10.496], [4.198, 4.728, 12.873], [1.699, 2.135, 12.627], [6.573, 4.87, 8.542], [2.074, 9.091, 7.627], [7.298, 0.738, 12.829], [5.675, 0.968, 11.012], [9.819, 1.298, 12.64], [2.25, 9.148, 15.822], [8.64, 0.267, 12.15], [6.244, 4.941, 6.935], [4.938, 7.596, 6.977], [1.471, 7.997, 8.622], [6.199, 8.6, 7.249], [1.042, 6.544, 6.098], [1.518, 5.007, 5.814], [0.704, 3.779, 6.534], [9.354, 9.418, 20.436], [4.091, 3.036, 20.501], [5.851, 6.93, 22.763], [9.351, 4.407, 22.573], [5.871, 4.11, 20.405], [7.6, 5.814, 23.055], [7.596, 9.694, 24.509], [7.642, 10.82, 20.838], [5.85, 4.405, 22.571], [5.864, 7.957, 19.01], [2.35, 6.929, 22.765], [0.666, 8.32, 20.619], [4.1, 5.815, 23.055], [0.599, 0.567, 23.041], [7.603, 7.255, 24.575], [7.645, 3.0, 20.573], [9.349, 1.686, 22.755], [4.135, 6.868, 17.155], [2.428, 6.472, 15.016], [0.589, 2.955, 20.855], [4.133, 5.524, 20.914], [4.098, 9.695, 24.513], [4.1, 7.254, 24.578], [0.583, 5.514, 20.895], [5.847, 9.658, 22.56], [4.098, 4.441, 24.524], [9.35, 6.932, 22.753], [4.098, 1.999, 24.57], [9.35, 9.661, 22.558], [5.851, 8.404, 24.146], [4.1, 6.845, 19.296], [4.043, 10.828, 20.842], [2.35, 9.655, 22.559], [7.681, 6.874, 19.191], [9.342, 4.169, 20.45], [2.198, 10.898, 18.933], [5.938, 2.764, 18.777], [0.599, 5.815, 23.054], [9.35, 8.402, 24.14], [0.601, 4.441, 24.526], [0.599, 1.998, 24.572], [2.345, 5.629, 19.041], [2.35, 8.404, 24.146], [2.349, 1.682, 22.754], [0.636, 10.857, 20.929], [4.126, 1.554, 19.1], [9.35, 3.148, 24.153], [5.85, 3.148, 24.152], [9.531, 10.856, 18.988], [7.63, 1.509, 19.13], [7.598, 4.441, 24.528], [9.33, 8.054, 18.919], [2.348, 4.405, 22.57], [5.834, 10.758, 19.013], [4.353, 4.444, 15.649], [4.098, 0.566, 23.039], [0.595, 7.254, 24.575], [5.849, 1.682, 22.757], [5.874, 5.54, 16.765], [2.352, 4.206, 20.436], [7.599, 1.999, 24.574], [2.368, 9.471, 20.403], [2.429, 8.143, 18.684], [4.029, 8.301, 20.71], [7.632, 8.318, 20.729], [0.598, 9.694, 24.512], [0.532, 6.828, 19.202], [7.6, 0.568, 23.04], [7.362, 1.21, 17.013], [5.72, 6.574, 14.998], [5.858, 9.388, 20.469], [2.35, 3.148, 24.149], [6.872, 3.87, 16.248], [6.306, 9.099, 16.238], [4.108, 7.429, 13.078], [9.566, 2.777, 18.846], [2.396, 1.4, 15.356], [4.392, 1.626, 17.042], [2.34, 7.579, 16.669], [0.605, 1.65, 19.446], [1.486, 8.45, 13.086], [5.8, 1.447, 14.53], [5.682, 5.412, 18.843], [4.117, 5.833, 14.402], [9.536, 4.834, 16.241], [7.467, 6.601, 17.186], [7.554, 5.525, 20.832], [2.1, 2.818, 18.863], [6.01, 2.186, 16.236], [9.391, 5.525, 18.979], [0.664, 6.896, 17.135], [4.199, 1.796, 12.823]]}, "run_times": ["melt and quench of 2 cells with the learned potential PET-MAD, 64 runs (164 atoms): 2,657 to 6,683 s each on 4 vCPUs (AMD EPYC, Intel Xeon).", "r²SCAN relaxation, 128 runs (164 atoms): 102 to 1,099 s each on 16 vCPUs (AMD EPYC, Intel Xeon).", "HSE06 single point, 4 runs (164 atoms): 450 to 1,037 s each on 16 vCPUs (AMD EPYC, Intel Xeon)."]}